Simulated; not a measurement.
{"formula": "MoSi2", "space_group": "I4/mmm", "property": "relaxed structure and ground state", "method": {"name": "MS2", "program": "VASP 6.6.1", "in_general": "The crystal is relaxed with density functional theory in VASP, a plane-wave PAW code, using MS2, a meta-GGA functional, with spin. DFT starts from a learned potential's guess (PET-MAD or PET-OMat) where that lies near the starting structure, and from the starting structure too where the guess goes far. A few collinear magnetic orders are tried wherever a moment survives, and the relaxation keeps the starting symmetry unless such an order lowers it. All this is at 0 K, for perfectly ordered crystals, without zero-point energy, spin–orbit coupling, a Hubbard U or long-range dispersion forces. VASP gives the energies, forces and stresses, and our own optimiser moves the atoms and the cell, with the stress corrected for the finite cutoff. In our tests, runs on one structure settled in states up to 0.17 eV per atom apart, and volumes were up to 8% too small."}, "structure": {"cell": {"a": 3.194, "c": 7.84}, "sites": [["Mo", "2a", 0, 0, 0], ["Si", "4e", 0, 0, 0.3353]], "relaxed_in": "MS2", "starting_structure": "a measured one from the Crystallography Open Database", "before_relaxation": {"space_group": "I4/mmm", "cell": {"a": 3.2, "c": 7.861}, "sites": [["Mo", "2a", 0, 0, 0], ["Si", "4e", 0, 0, 0.333]]}}, "values": {"volume_Å3_per_atom": 13.33, "density_g_per_cm3": 6.31, "formation_energy_eV_per_atom": -0.369, "band_gap_eV": 0.0, "magnetic_order": "none"}, "measured": ["Measured at an unlisted temperature: a = 3.200 Å and c = 7.861 Å (Zeitschrift für Physikalische Chemie (Leipzig) 128, 39, 1927; COD 1010282). Cells that old were often given in kX units, and so may be 0.2% too short. The relaxed volume is 0.6% smaller. In the measured cell, the relaxed fractional coordinates put every atom within 0.02 Å of its measured place."], "notes_on_the_results": {"notes": ["Relaxed MoSi₂: space group I4/mmm, 3 atoms in the primitive cell, 13.33 Å³ per atom, 6.31 g/cm³", "Neighbours: Mo has 10 Si (8 at 2.60 and 2 at 2.63 Å) and 4 Mo at 3.19 Å. Si has 5 Si (1 at 2.58 and 4 at 2.62 Å) and 5 Mo (4 at 2.60 and 1 at 2.63 Å).", "Formation energy: −0.369 eV per atom, from bcc Mo (space group Im-3m) and Si (space group Fd-3m).", "Magnetism: no moments. No lower state came from starting with parallel spins.", "Band gap (MS2): none, so it is a metal. Its electrons could fill whole bands, but these overlap the next by at least 0.82 eV. The density of states at the Fermi level, averaged over about 0.1 eV, is 0.07 per eV per atom."]}, "run_times": {"this_calculation": ["VASP, MS2 single point, 3 runs (3 atoms, light settings): from 14 s (576 k-points) to 44 s (576 k-points, spin-polarised) on 4 vCPUs (AMD EPYC), summing to 79 s.", "The learned potential PET-OMat, finite-difference Hessian to precondition DFT's relaxation, 2 runs (3 atoms): 11 to 12 s each on 4 vCPUs.", "VASP, MS2 relaxation (3 atoms, 512 k-points, 3 steps): 71 s on 4 vCPUs (AMD EPYC).", "VASP, MS2 relaxation (3 atoms, 3,087 k-points, 3 steps): 81 s on 16 vCPUs (AMD EPYC).", "VASP, MS2 single point with band energies (3 atoms, 1,125 k-points, bands at 284 k-points): 86 s on 4 vCPUs (AMD EPYC).", "Together these used 39 vCPU-minutes."]}}